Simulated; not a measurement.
{"formula": "Ag2BeCl4", "space_group": "I-42m", "property": "spin–orbit splittings at the band edges", "method": {"name": "r²SCAN with spin–orbit coupling", "program": "dft", "known_error": "In our tests on 11 semiconductors with no atom heavier than tellurium, r²SCAN's split-off energies were typically 5% under the measured ones (in Carrier and Wei, arXiv:cond-mat/0403409), while its gaps are usually too narrow, and its spin splittings have had only one test against measurement (Sakano et al., arXiv:1205.3005)."}, "notes": ["The bands, and so the gap, were made self-consistent with spin–orbit coupling, with no atom moved.", "Coordinates of k are in the reciprocal axes of the conventional cell.", "The remaining notes are on the crystal's structure and ground state.", "r²SCAN+rVV10 puts Cu's and Ag's filled d levels too high, so such a compound's gap is typically 1 to 2 eV too narrow, and can close."], "caution": "The crystal's structure or ground state is in some doubt; see the notes after the results.", "structure": {"cell": {"a": 6.652, "c": 6.597}, "sites": [["Ag", "4c", 0, 0.5, 0], ["Be", "2a", 0, 0, 0], ["Cl", "8i", 0.1784, 0.1784, 0.1735]], "relaxed_in": "r²SCAN+rVV10", "starting_structure": "a calculated one from the Alexandria database"}, "values": {"r²SCAN_gap_without_the_coupling_eV": 2.77, "r²SCAN_gap_with_the_coupling_eV": 2.73, "valence_top_at": "near k = (0.62, 0.38, 0)", "conduction_bottom_at": "Γ", "valence_spin_splitting_meV": 18, "valence_spin_splitting_coefficient_α_eV_Å": 0.28, "conduction_spin_splitting_meV": 0, "conduction_spin_splitting_coefficient_α_eV_Å": "under 0.05"}, "ground_state": {"method": "r²SCAN+rVV10", "program": "dft", "energy_above_hull_meV_per_atom": 37, "magnetic_order": "none"}, "notes_on_the_results": {"notes": ["Without the coupling, neither edge is a threefold level that lies clear of the other bands, so no split-off energy is given.", "Spins at the valence edge: the band's two branches lie 18 meV apart. The edge lies 0.167 Å⁻¹ from the zone-boundary point k = (0.5, 0.5, 0), where time reversal makes them meet, and 7.3 meV higher than the band there. Near that point they part by 2αk, with a linear coefficient α of 0.28 eV Å along [1 1 0], 0.06 along [1 −1 0], and next to nothing at right angles to both. The edge's offset is partly in a direction with less splitting, and parts the levels only as 0.035 Å⁻¹ would at the largest α. The spins keep mostly to one axis, along [1 −1 0]. Their component along it makes up 96% of their squared length, with each direction of k weighted by its splitting squared. The points that are equivalent to it, or nearly, have other axes, and over them all the share is 50%. Rashba's pattern makes up 31% of the spins' squared length, with the same weights.", "Spins at the conduction edge: the band's two branches lie within 1 meV of each other. Near Γ they have no splitting that is linear in k, or one with a coefficient under 0.05 eV Å. The fit gives about 0.015, which is too small to be resolved here.", "The remaining notes are on the crystal's structure and ground state.", "The crystal's relaxation moved far from the starting structure.", "The crystal's strongest bonds, judged by their lengths, formed layers before its relaxation, and now form a three-dimensional network."]}, "run_times": {"this_property": ["r²SCAN single point, 2 runs (7 atoms): 8 s (4×4×4 k-mesh) and 14 s (256 k-points) on 4 vCPUs (Intel Xeon).", "r²SCAN single point with band energies, 3 runs (7 atoms, 4×4×4 k-mesh): from 9 s (bands at 17 k-points) to 20 s (bands at 60 k-points) on 4 vCPUs (Intel Xeon), summing to 38 s.", "r²SCAN+SOC single point with band energies (7 atoms, 4×4×4 k-mesh, with a search for the band edges over many further k-points): 9 s on 16 vCPUs (Intel Xeon).", "Together these used 6.4 vCPU-minutes."]}}